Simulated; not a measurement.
{"formula": "Rb2OsBrCl6", "space_group": "P-1", "property": "effective masses", "method": {"name": "r²SCAN+rVV10 without spin–orbit coupling or phonons, as the bare bands' conductivity masses, averaged over each edge's carriers at 300 K", "program": "The DFT code and BoltzTraP2 26.3.1"}, "notes": ["A carrier's mass is the harmonic mean over directions.", "The distance to the next band is the least at one k-point, among the states within 0.1 eV of the edge.", "Spin–orbit coupling on its heavy atoms can change the masses markedly.", "The moments are held in their order, which a real crystal may have lost at 300 K. Another order, even of nearly the same energy, can halve or double a heavy mass.", "Values are capped at 50 mₑ. A heavier mass is only rough, and the interpolation's noise can make it far too light.", "The remaining notes are on the crystal's structure and ground state.", "Without a U, the gap in r²SCAN+rVV10 of a compound with moments on an open d shell can be several times too narrow.", "With spin–orbit coupling a gap in r²SCAN+rVV10 is usually too narrow, so it needn't be nearer the real one than the gap without.", "The magnetic orders were compared without spin–orbit coupling, which is strong on Os, and can change which is lowest.", "r²SCAN+rVV10 can choose the wrong magnetic order, or give one to a crystal that really has none."], "caution": "Some of these results are doubtful; see the notes after them.", "values": {"electron_mass_mₑ": 16, "electron_masses_by_direction_mₑ": {"at 9° from [1−10]": 7.0, "at 13° from the normal to the ab plane": 31, "at 13° from [110]": "over 50"}, "electron_density_of_states_mass_mₑ": 11, "effective_density_of_conduction_states_at_300_K_per_cm3": 9.4e+20, "distance_to_the_next_conduction_band_of_its_spin_eV": 0.02, "hole_mass_mₑ": 5.4, "hole_masses_by_direction_mₑ": {"along [01−1]": 1.9, "at 5° from the normal to the bc plane": 39, "at 11° from [011]": "over 50"}, "hole_density_of_states_mass_mₑ": 11, "effective_density_of_valence_states_at_300_K_per_cm3": 8.8e+20, "distance_to_the_next_valence_band_of_its_spin_eV": 0.04}, "structure": {"cell": {"a": 5.844, "b": 6.864, "c": 8.141, "alpha": 74.78, "beta": 73.68, "gamma": 75.17}, "sites": [["Rb", "2i", 0.1191, 0.3729, 0.2899], ["Os", "1a", 0, 0, 0], ["Br", "1h", 0.5, 0.5, 0.5], ["Cl", "2i", 0.081, 0.8949, 0.278], ["Cl", "2i", 0.2793, 0.7173, 0.912], ["Cl", "2i", 0.2928, 0.1954, 0.9068]], "relaxed_in": "r²SCAN+rVV10", "starting_structure": "a calculated one from the Alexandria database"}, "ground_state": {"method": "r²SCAN+rVV10", "program": "dft", "energy_above_hull_meV_per_atom": 81, "magnetic_order": "antiferromagnetic"}, "notes_on_the_results": {"notes": ["Electrons: 6.95 mₑ at 9° from [1−10], 30.9 at 13° from the normal to the ab plane and 92 at 13° from [110], with a harmonic mean of 16.0. Their density-of-states mass, with all bands and valleys, is 11.2 mₑ. At the edge's own wavevector, the next band of its spin lies 0.15 eV higher. Among the states within 0.1 eV of the edge, that vertical distance falls to about 0.02 eV.", "Holes: 1.90 mₑ along [01−1], 39.3 at 5° from the normal to the bc plane and 150 at 11° from [011], with a harmonic mean of 5.38. Their density-of-states mass, with all bands and valleys, is 10.7 mₑ. At the edge's own wavevector, the next band of its spin lies 0.21 eV lower. Among the states within 0.1 eV of the edge, that vertical distance falls to about 0.04 eV.", "The gap of these bands, 0.47 eV, is well under HSE06's, 0.89, so their edges may be other states than the real ones, or have other shapes.", "The magnetic cell is twice as large as the crystal's primitive cell. That folds the bands, so the next band can be the same one, brought from another wavevector."], "on_the_method": {"known_error": "We have no test on magnets or on bands as narrow as its electrons' and holes', whose masses depend strongly on the functional, and whose real carriers often hop as small polarons."}}, "run_times": {"this_property": ["r²SCAN+rVV10 single point with band energies, 6 runs (20 atoms, 72 k-points, spin-polarised): from 28 s (bands at 1 k-point) to 94 s (bands at 320 k-points) on 16 vCPUs (Intel Xeon), summing to 6.4 min.", "BoltzTraP2, band interpolation and Boltzmann transport (20 atoms, 14 bands, 587 irreducible k-points): 11 s on 4 vCPUs (AMD EPYC).", "Together these used 1.7 vCPU-hours."]}}